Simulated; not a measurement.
{"formula": "K2Zr(BO3)2", "space_group": "R-3m", "property": "point defect", "of": {"defect": "K on Zr's site"}, "method": {"name": "DD-RSH-CAM supercell at one k-point, with the atoms held where r²SCAN left them after a search in PBEsol, and corrected for its size", "program": "VASP 6.6.1, with our DFT code for the band gap and the permittivities, and pydefect 0.10.1 for the correction"}, "notes": ["Charges from +1 to −3 were calculated, in a supercell of 66 atoms whose images lie 10.0 Å apart. There, at one mean-value k-point, away from Γ, VASP relaxed 17 defect structures with PBEsol, and then, with r²SCAN, the best at each charge that the defect held. A relaxation stops, often at its first step in the second functional, once it is predicted to gain under 4 meV more in the first or 8 meV in the second, and that gain is counted. One that runs out of steps may have up to 50 meV left. The size correction (after Kumagai and Oba) uses a static permittivity of 7.7 to 9.7 by axis.", "VASP then ran DD-RSH-CAM on three of the defect's structures and on the perfect cell, with the atoms held. Those are the states that were stable in r²SCAN or might become so, and the hybrid hasn't tested any other charge. The valence-band top is the perfect cell's highest level, moved by r²SCAN's step from its k-point to the true top, and the gap of 7.6 eV is DD-RSH-CAM's by our DFT code. DD-RSH-CAM's share of exact exchange falls from 100% at short range to 33% at long range, which is the inverse of the crystal's electronic permittivity, and is half way between at 0.3 Å. Where a band edge is made of d levels whose shell isn't full, DD-RSH-CAM's gap can be far too wide: by 1 to 3 eV in the monoxides from MnO to NiO (Liu et al., 2020, J. Phys.: Condens. Matter 32, 015502). In our tests it is 0.7 eV too wide in TiO₂, whose shell is empty, and in LiCoO₂, whose cobalt has no moment, it is 6.5 eV where HSE06 gives 4.2.", "Only the nearest neighbours are listed, so longer bonds may be left out.", "The remaining notes are on the crystal's structure and ground state.", "The gap in r²SCAN is typically 20 to 30% too narrow, by our tests."], "caution": "Some of these results are doubtful; see the notes after them.", "structure": {"cell": {"a": 5.297, "c": 17.456}, "sites": [["K", "6c", 0, 0, 0.21], ["Zr", "3a", 0, 0, 0], ["B", "6c", 0, 0, 0.404], ["O", "18h", 0.15, 0.85, 0.5955]], "relaxed_in": "r²SCAN", "starting_structure": "a measured one from the Crystallography Open Database"}, "values": {"host_band_gap_eV": 7.6, "stable_charges": null, "transition_levels": [{"charges": "0/-1", "above_valence_band_eV": null, "below_conduction_band_eV": null}, {"charges": "-1/-2", "above_valence_band_eV": null, "below_conduction_band_eV": null}, {"charges": "-2/-3", "above_valence_band_eV": 3.25, "below_conduction_band_eV": 4.35}]}, "ground_state": {"method": "r²SCAN", "program": "our DFT code", "energy_above_hull_meV_per_atom": 0, "magnetic_order": "none"}, "notes_on_the_results": {"notes": ["As the Fermi level rises through the gap, the defect's charge seems to go from 0 to −1, then −2, then −3. (0/−1) isn't settled: at a charge of 0, a further hole may well be held like the one before it, but this method can't show by how much. (−1/−2) isn't settled: at a charge of −1, a further hole may well be held like the one before it, but this method can't show by how much. (−2/−3) lies 3.25 eV above the valence-band top and 4.35 eV below the conduction-band bottom. It isn't known whether the defect can turn positive.", "Counting from the valence-band top, the study from r²SCAN's energies, in HSE06's gap of 5.3 eV, has (0/−1) not settled; (−1/−2) not settled; (−2/−3) at 2.34 eV. That puts (−2/−3) 2.96 eV below HSE06's conduction-band bottom. That study's energy at a charge of −2 isn't plain r²SCAN's, whose self-interaction tends to spread a carrier. The trapped hole's energy is taken from its orbital, as calculated in the same structure without that carrier. Not all of that study's levels are settled.", "At a charge of −3, it has 6 O at 2.58 to 2.60 Å, where Zr had 6 O at 2.09 Å. At a charge of −2, with one unpaired electron and 80% of the atoms' spin on one O, it has 6 O at 2.55 to 2.66 Å, where Zr had 6 O at 2.09 Å.", "At a charge of −2, DD-RSH-CAM leaves a force of 1.5 eV/Å, net of any in the perfect cell, on an atom, so that state might gain up to some tenths of an eV by relaxing. With self-interaction taken out, the study in r²SCAN traps a hole 2.34 eV from the valence-band top, at a charge of −2. Methods can differ by half an eV or more on such a carrier, even on one structure."], "on_the_method": {"known_error": "This sort of defect wasn't checked systematically, but donors' levels deeper than 0.1 eV were 0.4 eV from measured ones on average, and anion vacancies' 0.2 eV."}}, "run_times": {"this_property": ["Our DFT code, r²SCAN DFPT permittivity and Born charges with their ground state (11 atoms, 108 k-points, further k-points of its own for the field's response): 9 s on 16 vCPUs (AMD EPYC).", "Our DFT code, RPA@r²SCAN dielectric matrix at one q-point with its ground state (11 atoms, 4 k-points, 1,269 empty bands, 150 eV screening cutoff): 6 s on 16 vCPUs (AMD EPYC).", "Our DFT code, DD-RSH-CAM single point (11 atoms, 50 k-points): 17 s on 16 vCPUs (Intel Xeon).", "Our DFT code, DD-RSH-CAM's screened stand-in single point with band energies (11 atoms, 50 k-points, bands at 1 k-point): 13 s on 16 vCPUs (AMD EPYC).", "Our DFT code, r²SCAN single point (11 atoms, 108 k-points): 6 s on 4 vCPUs (Intel Xeon).", "Our DFT code, HSE06 single point with band energies (11 atoms, 50 k-points, bands at 1 k-point): 9 s on 16 vCPUs (AMD EPYC).", "Our DFT code, r²SCAN single point with band energies (11 atoms, 196 k-points, bands at 4 k-points): 6 s on 4 vCPUs (Intel Xeon).", "Our DFT code, r²SCAN DFPT Γ-point phonons, permittivity and Born charges with their ground state (11 atoms, 108 k-points, further k-points of its own for the field's response): 14 s on 16 vCPUs (Intel Xeon).", "pydefect, finite-size charge corrections, 28 runs: 2 to 4 s each on 4 vCPUs (AMD EPYC), summing to 76 s.", "Its runs, timed or not, include those on the perfect crystal, and the semilocal search for the defect's structures."]}}